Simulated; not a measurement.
{"material": "A free film of tetragonal (P4₂/nmc) ZrO2 with (101) faces, 10 layers of cations thick, at its crystal's own lattice, bare", "series": ["A free film of tetragonal (P4₂/nmc) ZrO2 with (101) faces, at its crystal's own lattice, bare. What changes is the thickness.", "A free film of a compound in the phase tetragonal (P4₂/nmc) with (101) faces, 10 layers of cations thick, at its crystal's own lattice, bare. What changes is the compound.", "A free film of ZrO2 with faces that come from the fluorite cube's {111}, 10 layers of cations thick, at its crystal's own lattice, bare. What changes is the phase and its face."], "method": "Plane-wave PAW DFT in VASP 6.6.1, with static nuclei and a 600 eV cutoff, on a neutral periodic film of Zr40O80 with 14 Å of vacuum and a dipole correction. It was cut from the crystal's r²SCAN+rVV10 structure (indexed on a cell of 3.595, 3.595 and 5.204 Å at 90.0°, 90.0° and 90.0°), with a face of 7.189 × 7.275 Å at 60.4°. Energies are on a 1×2 k-mesh that is shifted off Γ. Levels are on a 2×2 one with Γ, which can miss a band's edge, and so are HSE06's energies, as differences from r²SCAN+rVV10's. One-shot HSE06 is HSE06's energy and levels on r²SCAN+rVV10's orbitals, without self-consistency. There is no vibrational energy, substrate or electrode. The learned potential PET-MAD, with an electrostatic term of ours, relaxed 260 arrangements of a face on 1 cut between the layers of cations, with the inside held, and then 10 whole films. It also relaxed 3 starts made from the forms that like films take at another thickness or strain, in a smaller cell or in a like compound. With steps from PET-MAD, r²SCAN+rVV10 relaxed 2 structures, and this is the lowest that keeps the phase. The others ended +0.00 eV from it. No larger cell was searched, and no other phase unless this film or a like one fell into it. Every atom was free, with no symmetry. The other functionals' values are single points on that structure and on its crystal's. By our own marks, a film keeps its phase if at most a twentieth of its middle layers' bonds break, as few are new, and as vectors they lie within 0.3 Å of the crystal's on average, and keep 40% of the differences between their lengths. A bond that moves by over 1.2 Å counts as broken.", "known_errors": ["r²SCAN+rVV10's bare surface energies, as means over Wulff shapes, against 17 measured on oxides, nearly all by calorimetry on powders: 28% off on average (our mark is 25%), and 7 are too large in size; the changes between them are 79% off (mark 50%), and 37 of 49 go the right way. This missed our marks. The measurements disagree too: monoclinic ZrO2 has 3.45 J/m² by its heat of solution (Radha et al., 2009), and 1.93 by that of adsorbing water (Drazin and Castro, 2015).", "r²SCAN+rVV10's shifts of the outer atoms, against 18 from diffraction on TiO2, Al2O3, MgO and ZnO: 64% off on average (our mark is 40%), and 12 are too large in size; 16 of 18 have the right sign. This missed our marks.", "The crystals' ionisation energies in HSE06, one-shot or self-consistent, against 9 from photoemission on oxides and GaN: 7% off on average (our mark is 10%), and 3 are too large in size; the changes between them are 71% off (mark 50%), and 24 of 27 go the right way. This missed our marks.", "A search with twice the effort, from another seed, found a lower form, by over 0.02 J/m², in 0 of 40 bare films that keep their phase. The largest gain was 0.00 J/m², or 0% of their mean surface energy.", "The records give the forms so found, but a film with no such start may have missed as much.", "In PBEsol, Quantum ESPRESSO's energies for each area differ from VASP's by 1.1% on average, in 82 of our bare films.", "On average over the 319 of our bare ZrO2 films that had both, one-shot HSE06 differs from self-consistent HSE06 by 0.2% in the energy for each area, +0.05 eV (+0.6%) in the ionisation energy and +0.12 eV (+2.4%) in the gap."], "thickness_at_the_crystal's_density_nm": 2.96, "r²SCAN+rVV10_phase": "Of the 160 bonds that its middle has as cut, it has broken 0, and it has made 0 new. As vectors they lie 0.01 Å from the crystal's, and have 100% of the differences between their lengths. The coordination there is 6.7. So it keeps its phase.", "energies": {"about": "The film's energy over that of its crystal, for the area of its two faces, so it's their mean.", "surface_energy_J_per_m2": {"r²SCAN+rVV10": 1.463, "r²SCAN": 1.237, "PBEsol": 1.194, "LDA": 1.421, "one-shot HSE06": 1.162, "spread_as_percent_of_the_main_value": 21}, "the_compound's_usual_phase": "monoclinic (P2₁/c)", "the_film's_energy_over_that_phase's_crystal_meV_per_cation": {"r²SCAN+rVV10": 268.4, "r²SCAN": 255.3, "PBEsol": 248.1, "LDA": 256.4, "one-shot HSE06": 261.5}, "its_own_crystal's_part_of_that_meV_per_cation": {"r²SCAN+rVV10": 60.9, "r²SCAN": 79.8, "PBEsol": 78.7, "LDA": 54.7, "one-shot HSE06": 96.6}}, "r²SCAN+rVV10_stress": {"about": "The film's stress beyond its crystal's, as the mean of its two faces. It's positive where a face would shrink, and x is along the cell's first axis.", "surface_stress_N_per_m": {"xx": 5.56, "yy": 4.77, "xy": -0.04}}, "levels_eV": {"the_top's_vacuum_over_the_bottom's": {"r²SCAN+rVV10": 0.0, "r²SCAN": 0.0, "PBEsol": 0.0, "LDA": 0.0}, "about_the_edges": "Against the vacuum beside each face. The film's own edges are its last filled and first empty levels, wherever in the film they lie. The crystal's edges are those of the bulk, placed by the mean potential at the middle layers' cations, so they leave out surface states and confinement.", "the_film's_own_edges": {"r²SCAN+rVV10": {"top": {"ionisation_energy": 7.15, "electron_affinity": 2.94}, "bottom": {"ionisation_energy": 7.15, "electron_affinity": 2.94}, "gap": 4.21}, "one-shot HSE06": {"top": {"ionisation_energy": 7.9, "electron_affinity": 2.46}, "bottom": {"ionisation_energy": 7.89, "electron_affinity": 2.45}, "gap": 5.44}}, "the_crystal's_edges": {"r²SCAN+rVV10": {"top": {"ionisation_energy": 7.55, "electron_affinity": 2.97}, "bottom": {"ionisation_energy": 7.55, "electron_affinity": 2.96}, "gap": 4.59}, "one-shot HSE06": {"top": {"ionisation_energy": 8.27, "electron_affinity": 2.48}, "bottom": {"ionisation_energy": 8.26, "electron_affinity": 2.47}, "gap": 5.79}}}, "r²SCAN+rVV10_structure": {"about": "Coordinations are Hoppe's effective ones, with their weighted bond lengths. An anion's charge is Bader's, with its hydrogens'. A face's anions are those down to 1.2 Å under its outer layer of cations.", "space_group_within_0.05_A": "P2_1", "its_cut_leaves_two_like_faces": true, "the_crystal": {"coordination": 6.7, "bond_A": 2.156, "bader_charge_e": 2.69, "anions": ["8 O on 4 cations at 2.23 Å, -1.34 e"]}, "layers_of_cations_from_the_top": {"coordination": [6.0, 6.9, 6.8, 6.7, 6.7, 6.7, 6.7, 6.8, 6.9, 6.0], "bond_A": [2.16, 2.162, 2.16, 2.158, 2.157, 2.157, 2.158, 2.16, 2.161, 2.16], "bader_charge_e": [2.67, 2.69, 2.69, 2.69, 2.69, 2.69, 2.69, 2.69, 2.69, 2.67]}, "spacings_between_them_A": [2.907, 2.953, 2.958, 2.962, 2.964, 2.962, 2.956, 2.953, 2.907], "their_changes_from_the_crystal's_percent": [-1.7, -0.1, 0.0, 0.1, 0.2, 0.1, 0.0, -0.2, -1.7], "each_face's_anions_and_any_foreign_ones_inside": {"top": ["4 O on 3 cations at 2.24 Å, -1.34 e", "4 O on 4 cations at 2.21 Å, -1.34 e"], "bottom": ["4 O on 3 cations at 2.24 Å, -1.34 e", "4 O on 4 cations at 2.21 Å, -1.34 e"]}, "cell_A": [[7.189, 0.0, 0.0], [3.595, 6.325, 0.0], [0.0, 0.0, 42.3]], "fractional_positions": {"O": "0.7562 0.0013 0.8343; 0.2562 0.0013 0.8343; 0.2757 0.4484 0.8295; 0.7757 0.4484 0.8295; 0.4112 0.6735 0.7987; 0.9112 0.6735 0.7987; 0.4481 0.1102 0.7928; 0.9481 0.1102 0.7928; 0.5854 0.3329 0.7655; 0.0854 0.3329 0.7655; 0.6120 0.7728 0.7595; 0.1120 0.7728 0.7595; 0.7501 0.9986 0.7304; 0.2501 0.9986 0.7304; 0.7826 0.4366 0.7241; 0.2826 0.4366 0.7241; 0.9188 0.6627 0.6959; 0.4188 0.6627 0.6959; 0.9508 0.0974 0.6889; 0.4508 0.0974 0.6889; 0.0865 0.3265 0.6609; 0.5865 0.3265 0.6609; 0.1206 0.7587 0.6540; 0.6206 0.7587 0.6540; 0.2559 0.9879 0.6261; 0.7559 0.9879 0.6261; 0.2896 0.4202 0.6190; 0.7896 0.4202 0.6190; 0.4247 0.6501 0.5910; 0.9247 0.6501 0.5910; 0.4589 0.0817 0.5840; 0.9589 0.0817 0.5840; 0.5938 0.3119 0.5561; 0.0938 0.3119 0.5561; 0.6282 0.7432 0.5490; 0.1282 0.7432 0.5490; 0.7631 0.9735 0.5211; 0.2631 0.9735 0.5211; 0.7973 0.4047 0.5139; 0.2973 0.4047 0.5139; 0.9322 0.6349 0.4860; 0.4322 0.6349 0.4860; 0.9667 0.0661 0.4789; 0.4667 0.0661 0.4789; 0.1016 0.2963 0.4510; 0.6016 0.2963 0.4510; 0.1359 0.7276 0.4439; 0.6359 0.7276 0.4439; 0.7709 0.9576 0.4160; 0.2709 0.9577 0.4160; 0.3051 0.3893 0.4089; 0.8051 0.3893 0.4089; 0.4401 0.6191 0.3809; 0.9401 0.6191 0.3809; 0.4741 0.0514 0.3739; 0.9741 0.0514 0.3739; 0.6096 0.2806 0.3460; 0.1096 0.2806 0.3460; 0.6432 0.7128 0.3391; 0.1432 0.7128 0.3391; 0.7786 0.9418 0.3111; 0.2786 0.9418 0.3111; 0.8119 0.3765 0.3041; 0.3119 0.3765 0.3041; 0.9494 0.6025 0.2759; 0.4494 0.6025 0.2759; 0.9791 0.0404 0.2695; 0.4791 0.0404 0.2695; 0.1152 0.2662 0.2405; 0.6152 0.2662 0.2405; 0.1487 0.7061 0.2345; 0.6487 0.7061 0.2345; 0.7883 0.9288 0.2072; 0.2883 0.9288 0.2072; 0.3152 0.3655 0.2013; 0.8152 0.3655 0.2013; 0.4545 0.5908 0.1705; 0.9545 0.5908 0.1705; 0.4872 0.0378 0.1657; 0.9872 0.0378 0.1657", "Zr": "0.6020 0.2983 0.8148; 0.1020 0.2983 0.8148; 0.0877 0.8134 0.8121; 0.5877 0.8134 0.8121; 0.9327 0.6313 0.7454; 0.4327 0.6313 0.7454; 0.4308 0.1372 0.7441; 0.9308 0.1372 0.7441; 0.2700 0.9591 0.6751; 0.7700 0.9591 0.6751; 0.7688 0.4619 0.6748; 0.2688 0.4619 0.6748; 0.6076 0.2844 0.6051; 0.1076 0.2844 0.6051; 0.1072 0.7852 0.6050; 0.6072 0.7852 0.6050; 0.4456 0.1085 0.5350; 0.9456 0.1085 0.5350; 0.9457 0.6082 0.5350; 0.4457 0.6082 0.5350; 0.7840 0.4314 0.4650; 0.2840 0.4314 0.4650; 0.2842 0.9312 0.4649; 0.7842 0.9312 0.4649; 0.6226 0.2542 0.3950; 0.1226 0.2542 0.3950; 0.1222 0.7549 0.3949; 0.6222 0.7549 0.3949; 0.9609 0.5774 0.3252; 0.4609 0.5774 0.3252; 0.4594 0.0802 0.3248; 0.9594 0.0802 0.3248; 0.7985 0.9017 0.2559; 0.2985 0.9017 0.2559; 0.7944 0.4077 0.2546; 0.2944 0.4077 0.2546; 0.6319 0.2254 0.1879; 0.1319 0.2254 0.1879; 0.1308 0.7407 0.1851; 0.6308 0.7407 0.1851"}}, "run_times": ["a crystal's r²SCAN+rVV10 relaxation in VASP, with steps from PET-MAD, 2 runs (12 atoms): 274 to 305 s each on 16 vCPUs (AMD EPYC).", "a search of the faces with the learned potential PET-MAD, 2 runs (120 atoms): 189 to 331 s each on 16 vCPUs (Intel Xeon).", "a film's r²SCAN+rVV10 relaxation in VASP, with steps from PET-MAD, 5 runs (120 atoms): 1,771 to 2,531 s each on 32 vCPUs (AMD EPYC, Intel Xeon).", "relaxations with the learned potential PET-MAD (120 atoms): 68 s on 8 vCPUs (AMD EPYC).", "a film's single points in VASP, in r²SCAN+rVV10, r²SCAN, PBEsol and the LDA, with Bader's charges by critic2 (120 atoms): 3,802 s on 32 vCPUs (AMD EPYC).", "a film's one-shot HSE06 single point in VASP, after one in r²SCAN+rVV10 (120 atoms): 3,730 s on 32 vCPUs (AMD EPYC).", "a crystal's single points in VASP, in r²SCAN+rVV10, r²SCAN, PBEsol and the LDA, with Bader's charges by critic2 (12 atoms): 263 s on 8 vCPUs (AMD EPYC).", "a crystal's one-shot HSE06 single point in VASP, after one in r²SCAN+rVV10, 3 runs (12 atoms): 183 to 312 s each on 8 vCPUs (AMD EPYC).", "a crystal's single points in VASP, in r²SCAN+rVV10, r²SCAN, PBEsol and the LDA, with Bader's charges by critic2, 2 runs (12 atoms): 155 to 179 s each on 16 vCPUs (AMD EPYC)."]}